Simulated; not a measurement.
{"formula": "Zr6Ru5Pd", "space_group": "Immm", "property": "plasma frequency and Fermi velocity", "method": {"name": "r²SCAN", "program": "The DFT code and BoltzTraP2 26.3.1", "known_error": "In our tests on 28 metals, its plasma frequencies missed the measured ones by 13% in the median and were mostly too high, most of all in the magnets Fe and FeSn, at 1.7 and 2.6 times the measured."}, "notes": ["BoltzTraP2 interpolated the bands from 2800 irreducible k-points. The sums over the Fermi surface are at 300 K, without spin–orbit coupling. The plasma frequency is Drude's, unscreened. All electrons are taken to have one mean free path λ, which isn't calculated. Correlations that make electrons heavier are left out."], "values": {"plasma_frequency_eV": 3.35, "rms_fermi_velocity_1e5_m_per_s": 3.33, "resistivity_times_mean_free_path_1e-16_ohm_m2": 16.5, "lowest_plasma_frequency_eV": 3.23, "highest_plasma_frequency_eV": 3.43, "resistivity_times_mean_free_path_along_best_axis_1e-16_ohm_m2": 14.9, "resistivity_times_mean_free_path_along_worst_axis_1e-16_ohm_m2": 17.5}, "structure": {"cell": {"a": 4.633, "b": 6.529, "c": 13.889}, "sites": [["Zr", "4g", 0, 0.2454, 0], ["Zr", "8l", 0, 0.2517, 0.3315], ["Ru", "2b", 0, 0.5, 0.5], ["Ru", "4i", 0, 0, 0.1663], ["Ru", "4j", 0.5, 0, 0.333], ["Pd", "2c", 0.5, 0.5, 0]], "relaxed_in": "r²SCAN", "starting_structure": "a calculated one from the Alexandria database"}, "ground_state": {"method": "r²SCAN", "program": "dft", "energy_above_hull_meV_per_atom": 39, "magnetic_order": "none"}, "notes_on_the_results": {"notes": ["The plasma frequency is 3.43 eV along b, 3.40 along a and 3.23 along c, with a root mean square of 3.35. On their own k-mesh, these sums have 0.68 states per eV and atom at the Fermi level.", "The resistivity times λ is 14.9 × 10⁻¹⁶ Ω m² along a, 17.3 along b and 17.5 along c, with a harmonic mean of 16.5."]}, "run_times": {"this_property": ["r²SCAN single point with band energies, 12 runs (12 atoms, 192 k-points): from 8 s (bands at 66 k-points) to 58 s (bands at 934 k-points) on 16 vCPUs, summing to 5.0 min.", "BoltzTraP2, band interpolation and Boltzmann transport, 5 runs (12 atoms): from 3 s (8 bands, 66 irreducible k-points) to 47 s (9 bands, 2,800 irreducible k-points) on 4 vCPUs (Intel Xeon), summing to 74 s.", "Together these used 86 vCPU-minutes."]}}